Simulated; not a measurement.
{"title": "PH₃(g) + Cl* → PH₂* + HCl(g), at a surface In atom on InAs(110)", "sort": "exchange with a surface group", "process": "epitaxy on InAs from the vapour, or its doping, pretreatment or contamination", "equation": "PH₃(g) + Cl* → PH₂* + HCl(g)", "surface": "InAs(110): unreconstructed, and the face of cleavage rather than the usual one of growth. It is clean but for the reacting site. The site is two bonded surface atoms (In and As), of which the first bears Cl and the second H. The step takes place at the first of those two atoms. In the equation, * marks a group on the surface.", "molecules": ["phosphine"], "series": [{"series": "exchange with a surface group, as the reaction changes (crystal: InAs; face: (110); cover of the other sites: none; other atom's group: H; at a surface In atom)", "what_changes": "the reaction", "here": "PH₃(g) + Cl* → PH₂* + HCl(g)"}, {"series": "exchange with a surface group, as the crystal changes (reaction: PH₃(g) + Cl* → PH₂* + HCl(g); face: (110); cover of the other sites: none; other atom's group: H)", "what_changes": "the crystal", "here": "InAs, at a surface In atom"}], "method": {"slab": "The slab has 5 atomic layers, and was built at the bulk's r²SCAN+rVV10 lattice constants. Its lowest layer is held, as is the underside's ending of H. The top's reconstruction and cover were chosen, and weren't tested against others. For this record DFT relaxed all but the 24 held atoms of the slab's 74 (In₃₀As₃₀H₁₃Cl), in a periodic cell of 12.90 by 12.17 Å at 90° (1.57 nm²) that is 25 Å high.", "dft": "Plane-wave PAW DFT in our DFT code, with a cutoff of 510 eV (around which the plane waves fade out), a 2×2 mesh of k-points shifted from Γ by 0.5 and 0.5 of a step, Gaussian smearing of 0.02 eV and a dipole correction. Each gas is one molecule in a box, at the same cutoff. Structures were converged on r²SCAN+rVV10's own forces, to 0.03 eV/Å unless a doubt says otherwise, by our optimiser, in which a learned potential only chooses the next point. Each energy is then a single point with a search for lower electronic states, magnetic ones included. The values in HSE06-D3(BJ), rev-vdW-DF2, RPBE and ωB97M-V are such single points on r²SCAN+rVV10's structures, and not those methods' own minima or saddles. RPBE has no dispersion term, so can put a state that dispersion binds, as it does a large adsorbed molecule, far too high.", "search": "Paths were searched with the potential PET-MAD (PET-MAD-S 1.6, learned from r²SCAN without spin), with D3(BJ) added. From 3 choices of reacting atoms it relaxed 286 poses with the bonds half made, tried to climb from 6 of them to saddles, and drove the bonds from 30 other starts, and found 22 paths, repeats included. A first search, which drew the gas to the group's own site, gave a higher path. This one drew it to the bare atoms beside that site. 2 of the lowest paths were then tried in DFT. The record gives one that runs downhill from the gas if there is one, and otherwise the lowest, preferring those without side reactions. A lower path, or another reaction altogether, may exist. Any barrier between the gas and the path's start wasn't searched for in DFT.", "zero_point_terms": "They are harmonic, from the vibrations of 13 atoms at and around the reacting bonds, with all the others held. Each is for r²SCAN+rVV10's own states, and needn't suit a method whose value is between others.", "warnings": "The optimiser's points go through the program's interface for dynamics, which can warn of a trajectory's energy whenever the search jumps to an unrelated structure. A real change of electronic state at a given structure shows against its single point, and is then listed as a doubt."}, "known_errors": ["This sort of step hasn't been checked against measurements. Where 17 of our saddles' energies from the gas were set against experiments, mostly for small molecules on silicon and metals, r²SCAN+rVV10 was off by 0.38 eV on average (70% of their mean size), and too low in 16. On the same structures the error was 0.30 eV (55%) in rev-vdW-DF2, 0.28 eV (51%) in RPBE.", "In 94 random steps of this kind, a second search with two to four times the tries found a path more than 0.1 eV lower, or one with no barrier, in 6, where barriers averaged 1.0 eV. Six slower ones hadn't ended, and neither search can find a mechanism that wasn't among its routes.", "On our structures, mostly of non-metals, VASP's single points repeated 133 of r²SCAN+rVV10's barriers to 0.008 eV on average (1% of their mean size), and 159 reaction energies to 0.012 eV (1%). A finer k-mesh moved such values by under 0.01 eV on average (under 1%), and by 0.17 eV at most.", "Energies are electronic ones, extrapolated to no smearing, with no zero-point, thermal or entropy terms and no spin–orbit coupling. They hold for this slab and coverage, and the slab's size wasn't varied for this case."], "reacting_bonds": {"site_and_mechanism": "the molecule's H atom bonds to the surface group's Cl atom, and the rest of the molecule stays on the surface", "bonds_to_form": ["H76–Cl74"], "bonds_to_break": ["P75–H76"], "pairs_that_the_search_drew_together": ["P75–In7"], "bonds_free_to_break_or_stay": ["In8–Cl74"]}, "outcome": "No saddle was found. The atoms were dragged into the product's bonding, and fell out of it when they were let go. So as far as it was followed, the step needs only the rise to the products apart. The rest of the way to the gas wasn't calculated.", "values": [{"quantity": "rise with no saddle", "definition": "The energy of the products apart less that of the path's start. r²SCAN+rVV10 found no saddle on the way. The other methods didn't test for one.", "eV": {"r²SCAN+rVV10": 1.66, "HSE06-D3(BJ)": 1.69, "rev-vdW-DF2": 1.45, "RPBE": 1.02, "ωB97M-V": 1.67}, "agreement": "The slab's 4 methods with dispersion span 0.24 eV, or 14% of r²SCAN+rVV10's value.", "zero_point_term_to_add_eV": {"r²SCAN+rVV10": -0.1}}, {"quantity": "adsorption energy", "definition": "The energy of the path's start less that of the reactants apart. It's negative where the gas binds, before it reacts. Only places near the reacting sites were searched.", "eV": {"r²SCAN+rVV10": -0.91, "HSE06-D3(BJ)": -1.05, "rev-vdW-DF2": -0.75, "RPBE": -0.28, "ωB97M-V": -0.91}, "agreement": "The slab's 4 methods with dispersion agree on the sign, and span 0.30 eV, or 33% of r²SCAN+rVV10's value. RPBE, without dispersion, has the same sign as r²SCAN+rVV10.", "zero_point_term_to_add_eV": {"r²SCAN+rVV10": 0.07}}, {"quantity": "reaction energy", "definition": "The energy of the products apart less that of the reactants apart. It's negative where the step releases energy. The surface after was relaxed from this path's end, and may not be in its lowest form.", "eV": {"r²SCAN+rVV10": 0.75, "HSE06-D3(BJ)": 0.64, "rev-vdW-DF2": 0.69, "RPBE": 0.74, "ωB97M-V": 0.76}, "agreement": "The slab's 4 methods with dispersion agree on the sign, and span 0.12 eV, or 16% of r²SCAN+rVV10's value. RPBE, without dispersion, has the same sign as r²SCAN+rVV10.", "zero_point_term_to_add_eV": {"r²SCAN+rVV10": -0.03}}], "notes": ["A separate search over sites and conformers found no product of this equation alone that lies more than 0.05 eV below this path's."], "states": {"about": "All of these are r²SCAN+rVV10's, unless a key names another method. An atom's number is its place in the cell, and a bonded neighbour is any atom within about 1.3 times the sum of the covalent radii, which at a saddle can be a mere contact. Energies count from the surface before the step, with any arriving gas far away. Stiff vibrations are the harmonic ones above 1300 cm⁻¹, of the atoms around the reacting bonds alone. A slab's gap and edges are those of the whole thin slab at its k-points, surface states and underside included, so they aren't the material's own. Those points omit Γ, so they can overstate even the slab's gap, and serve only to compare states. Where a molecule has no bound empty level, its LUMO is a state of its box. The dipole is the whole cell's, and is positive where its positive end is on top.", "in_order": [{"state": "the surface before the step", "is": "a minimum", "lengths_Å": {"In8–Cl74": 2.39}, "stiff_vibrations_per_cm": [2186], "bonded_neighbours_Å": {"In7": "As6 2.56, As19 2.58, As4 2.63", "In8": "Cl74 2.39, As5 2.61, As20 2.63, As4 2.73", "Cl74": "In8 2.39"}, "bader_charges_e": {"In7": 0.77, "In8": 1.03, "Cl74": -0.65}, "gap_eV": {"r²SCAN+rVV10": 1.83, "HSE06-D3(BJ)": 2.19}, "band_edges_from_the_vacuum_eV": {"r²SCAN+rVV10": {"highest_filled": -5.65, "lowest_empty": -3.82}, "HSE06-D3(BJ)": {"highest_filled": -5.82, "lowest_empty": -3.63}}, "dipole_e_Å": -0.14}, {"state": "the arriving gas", "is": "a molecule of PH₃", "lengths_Å": {"P75–H76": 1.42}, "stiff_vibrations_per_cm": [2395, 2403, 2405], "bonded_neighbours_Å": {"P75": "H76 1.42, H77 1.42, H78 1.42", "H76": "P75 1.42"}, "bader_charges_e": {"P75": 1.52, "H76": -0.51}, "homo_lumo_gap_eV": {"r²SCAN+rVV10": 6.77, "HSE06-D3(BJ)": 6.92}}, {"state": "the path's start", "is": "a minimum", "energy_eV": -0.91, "lengths_Å": {"H76–Cl74": 2.58, "P75–H76": 1.41, "P75–In7": 2.71, "In8–Cl74": 2.42}, "stiff_vibrations_per_cm": [2182, 2403, 2443, 2456], "bonded_neighbours_Å": {"In7": "As6 2.59, As19 2.60, As4 2.66, P75 2.71", "In8": "Cl74 2.42, As5 2.61, As20 2.63, As4 2.70", "Cl74": "In8 2.42", "P75": "H78 1.41, H77 1.41, H76 1.41, In7 2.71", "H76": "P75 1.41"}, "bader_charges_e": {"In7": 0.82, "In8": 1.01, "Cl74": -0.67, "P75": 1.57, "H76": -0.44, "sum over the atoms from the gas": 0.15}, "gap_eV": {"r²SCAN+rVV10": 1.87, "HSE06-D3(BJ)": 2.21}, "dipole_e_Å": 0.27}, {"state": "the path's end", "is": "no minimum, but the point to which the atoms were dragged", "energy_eV": 0.6, "lengths_Å": {"H76–Cl74": 1.28, "P75–H76": 3.17, "P75–In7": 2.55, "In8–Cl74": 5.3}}, {"state": "the surface after the step", "is": "a minimum", "lengths_Å": {"P75–In7": 2.53}, "stiff_vibrations_per_cm": [2181, 2352, 2361], "bonded_neighbours_Å": {"In7": "P75 2.53, As6 2.63, As19 2.66, As4 2.76", "In8": "As5 2.56, As20 2.58, As4 2.63", "P75": "H78 1.42, H77 1.42, In7 2.53"}, "bader_charges_e": {"In7": 0.83, "In8": 0.76, "P75": 0.71}, "gap_eV": {"r²SCAN+rVV10": 1.83, "HSE06-D3(BJ)": 2.18}, "band_edges_from_the_vacuum_eV": {"r²SCAN+rVV10": {"highest_filled": -5.45, "lowest_empty": -3.61}, "HSE06-D3(BJ)": {"highest_filled": -5.61, "lowest_empty": -3.43}}, "dipole_e_Å": 0.04}, {"state": "the leaving gas", "is": "a molecule of HCl", "lengths_Å": {"H76–Cl74": 1.28}, "stiff_vibrations_per_cm": [2971], "bonded_neighbours_Å": {"Cl74": "H76 1.28", "H76": "Cl74 1.28"}, "bader_charges_e": {"Cl74": -0.29, "H76": 0.29}, "homo_lumo_gap_eV": {"r²SCAN+rVV10": 7.77, "HSE06-D3(BJ)": 8.29}}]}, "structures": {"about": "Positions in Å of the reacting groups and the atoms that hold them, with the vacuum along +z. The slab is periodic in its plane, so two bonded atoms may be printed a cell apart. The minima and saddles are r²SCAN+rVV10's.", "the path's start": "As4 2.18 4.58 15.82; As5 6.48 4.21 16.33; As6 -2.17 4.24 16.32; In7 -0.18 5.81 15.76; In8 4.53 5.91 15.96; As19 0.00 7.53 13.82; As20 4.32 7.49 13.87; Cl74 4.23 7.32 17.89; P75 0.33 7.32 17.96; H76 1.68 7.68 18.13; H77 0.07 6.67 19.19; H78 -0.35 8.54 18.17", "the surface after the step": "As4 2.09 4.60 15.83; As5 6.48 4.21 16.30; As6 -2.15 4.23 16.33; In7 -0.25 6.04 16.16; In8 4.49 5.62 15.53; As19 -0.02 7.45 13.92; As20 4.30 7.55 13.82; P75 0.26 7.36 18.26; H77 -0.89 6.84 18.92; H78 -0.45 8.50 17.79"}, "run_times": ["relaxations with the learned potential PET-MAD and D3(BJ) (74 atoms): 35 s on 8 vCPUs (AMD EPYC).", "search for the step's paths with the learned potential PET-MAD and D3(BJ), 3 runs (78 atoms): 1,208 to 1,583 s each on 16 vCPUs (Intel Xeon).", "r²SCAN+rVV10 relaxation in our DFT code, with the learned potential PET-MAD choosing the steps, 20 runs (74 to 78 atoms): 55 to 272 s each on 16 vCPUs (AMD EPYC, Intel Xeon).", "r²SCAN+rVV10 single point in our DFT code, with a search for lower electronic states, 24 runs (74 to 78 atoms): 104 to 520 s each on 16 vCPUs (AMD EPYC, AMD EPYC 9755, Intel Xeon, Intel Xeon 6975P-C, Intel Xeon Platinum 8488C).", "r²SCAN+rVV10 relaxation of a molecule in our DFT code, with the learned potential PET-MAD choosing the steps, 5 runs (2 to 4 atoms): 12 to 22 s each on 8 vCPUs (AMD EPYC, Intel Xeon).", "r²SCAN+rVV10 single point of a molecule in our DFT code, with a search for lower electronic states, 4 runs (2 to 4 atoms): 15 to 25 s each on 8 vCPUs (AMD EPYC, Intel Xeon).", "r²SCAN+rVV10 search for saddles and their ends in our DFT code, with the learned potential PET-MAD choosing the steps, 3 runs (78 atoms): 5,185 to 8,030 s each on 16 vCPUs (AMD EPYC, Intel Xeon).", "rev-vdW-DF2 single point of a molecule in our DFT code, with a search for lower electronic states, 4 runs (2 to 4 atoms): 9 to 21 s each on 8 vCPUs (AMD EPYC, Intel Xeon).", "RPBE single point of a molecule in our DFT code, with a search for lower electronic states, 4 runs (2 to 4 atoms): 6 to 10 s each on 8 vCPUs (AMD EPYC, Intel Xeon).", "HSE06-D3(BJ) single point of a molecule in our DFT code, with a search for lower electronic states, 4 runs (2 to 4 atoms): 10 to 26 s each on 8 vCPUs (AMD EPYC, Intel Xeon).", "ωB97M-V single point of a molecule in our DFT code, with a search for lower electronic states, 4 runs (2 to 4 atoms): 25 to 53 s each on 8 vCPUs (AMD EPYC, Intel Xeon).", "rev-vdW-DF2 single point in our DFT code, with a search for lower electronic states, 4 runs (74 to 78 atoms): 72 to 250 s each on 16 vCPUs (AMD EPYC, Intel Xeon, Intel Xeon 6975P-C).", "RPBE single point in our DFT code, with a search for lower electronic states, 4 runs (74 to 78 atoms): 53 to 157 s each on 16 vCPUs (AMD EPYC, AMD EPYC 9755).", "HSE06-D3(BJ) single point in our DFT code, with a search for lower electronic states, 4 runs (74 to 78 atoms): 29 to 38 s each on one H100.", "ωB97M-V single point in our DFT code, with a search for lower electronic states, 4 runs (74 to 78 atoms): 74 to 85 s each on one H100.", "rev-vdW-DF2 single points on 2 structures in our DFT code, with a search for lower electronic states, 2 runs (78 atoms): 345 to 457 s each on 16 vCPUs (AMD EPYC 9755, Intel Xeon).", "RPBE single points on 2 structures in our DFT code, with a search for lower electronic states, 2 runs (78 atoms): 312 to 321 s each on 16 vCPUs (Intel Xeon, Intel Xeon 6975P-C).", "HSE06-D3(BJ) single points on 2 structures in our DFT code, with a search for lower electronic states, 2 runs (78 atoms): 48 to 54 s each on one H100.", "ωB97M-V single points on 2 structures in our DFT code, with a search for lower electronic states, 2 runs (78 atoms): 139 to 173 s each on one H100.", "r²SCAN+rVV10 force constants by finite differences in our DFT code, 8 runs (74 to 78 atoms): 835 to 2,945 s each on 16 vCPUs (AMD EPYC, Intel Xeon, Intel Xeon 6975P-C).", "r²SCAN+rVV10 force constants by finite differences in our DFT code, 4 runs (2 to 4 atoms): 24 to 44 s each on 8 vCPUs (AMD EPYC, Intel Xeon).", "search for the lowest product with the learned potential PET-MAD and D3(BJ) (78 atoms): 152 s on 16 vCPUs (AMD EPYC)."]}